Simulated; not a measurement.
{"formula": "Y6Mg5Zn", "space_group": "Cmmm", "property": "surface energy and work function", "of": {"face": "(0 1 0)", "termination": "2 Mg, with 2 Y at 0.17 Å beneath it as cut"}, "method": {"name": "r²SCAN on a slab", "program": "dft", "known_error": "In our r²SCAN tests, work functions were 0.2 eV too low on average and up to 0.7 (37 faces of 16 crystals), and five elements' mean surface energies within 21% of measurement; compounds' are untested."}, "notes": ["The surface stress is rough: in our test on one face of a metal, it went from 0.8 to 1.9 N/m with the mesh and the thickness.", "The cut breaks 19.9 Y–Mg (3.23 to 3.34 Å) and 9.9 Mg–Mg (3.62 to 3.71 Å) bonds per nm², for the two new faces together.", "The slab is bare and stoichiometric. A learned potential (PET-OMat) chose its cut and starting positions, from which r²SCAN relaxed it. A reconstruction may have been missed, and no other thickness was tried."], "structure": {"cell": {"a": 5.324, "b": 16.002, "c": 7.56}, "sites": [["Y", "4k", 0, 0, 0.262], ["Y", "8n", 0, 0.3395, 0.2565], ["Mg", "2b", 0.5, 0, 0], ["Mg", "4i", 0, 0.1693, 0], ["Mg", "4j", 0, 0.1734, 0.5], ["Zn", "2c", 0.5, 0, 0.5]], "relaxed_in": "r²SCAN", "starting_structure": "a calculated one from the Alexandria database", "slab": {"atoms": 24, "thickness_A": 16.0, "surface_cell": {"a": 5.32, "b": 7.56, "gamma": 90.0}}}, "values": {"surface_energy_J_per_m2": 1.03, "work_function_eV": 3.74, "tensile_surface_stress_averaged_over_directions_N_per_m": 0.2, "outer_atoms_move_out_from_slab_middle_A": {"Mg": {"least": -0.05, "greatest": 0.2}}}, "ground_state": {"method": "r²SCAN", "program": "dft", "energy_above_hull_meV_per_atom": 14, "magnetic_order": "none"}, "run_times": {"this_property": ["The learned potential PET-OMat, first guess at the structure, which DFT may not use (12 atoms): 9 s on 4 vCPUs (AMD EPYC).", "The learned potential PET-OMat, screening and relaxations of candidate slabs, 3 runs (at most 112 atoms): from 29 s (1 face) to 3.3 min (14 faces) on 16 vCPUs (AMD EPYC), summing to 4.6 min.", "r²SCAN relaxation in a fixed cell, 3 runs (cell with vacuum): from 28 s (24 atoms, 35 k-points, 5 steps) to 1.7 min (48 atoms, 15 k-points, 6 steps) on 16 vCPUs (Intel Xeon), summing to 3.4 min.", "r²SCAN single point, 6 runs: from 22 s (24 atoms, 88 k-points, cell with vacuum) to 2.9 min (12 atoms, 800 k-points) on 16 vCPUs, summing to 7.2 min.", "Together these used 4.1 vCPU-hours.", "These runs were for 3 cuts of its faces together."]}}